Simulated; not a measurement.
{"formula": "CdHClF2", "space_group": "P2_1/m", "property": "band gap", "method": {"name": "HSE06, without phonons or spin–orbit coupling, but for the values that name the coupling", "program": "dft"}, "notes": ["HSE06's band edges were sought on its k-mesh, at points where the ground state's bands lie at or near their edges, and where its own levels pointed to a narrower gap. So a place that symmetry doesn't fix is usually taken from those bands, and is only rough.", "Coordinates of k are in the reciprocal axes of the conventional cell."], "caution": "The crystal's structure or ground state is in some doubt; see the notes after the results.", "structure": {"cell": {"a": 5.062, "b": 3.921, "c": 6.411, "beta": 104.57}, "sites": [["Cd", "2e", 0.1558, 0.25, 0.2565], ["H", "2e", 0.3847, 0.25, 0.8797], ["Cl", "2e", 0.7281, 0.25, 0.4389], ["F", "2e", 0.109, 0.25, 0.8967], ["F", "2e", 0.5812, 0.25, 0.8819]], "relaxed_in": "r²SCAN+rVV10", "starting_structure": "a calculated one from the Alexandria database"}, "values": {"band_gap_eV": 4.07, "gap_type": "indirect", "valence_top_at": "near k = (0.42, 0.36, −0.05)", "conduction_bottom_at": "Γ", "least_direct_gap_eV": 4.28, "least_direct_gap_at": "Γ", "band_gap_with_spin_orbit_eV": 4.07}, "ground_state": {"method": "r²SCAN+rVV10", "program": "dft", "energy_above_hull_meV_per_atom": 43, "band_gap_eV": 3.2, "magnetic_order": "none"}, "notes_on_the_results": {"notes": ["Spin–orbit coupling doesn't change the gap in r²SCAN on this structure, and so is taken not to change HSE06's.", "The remaining notes are on the crystal's structure and ground state.", "The crystal's relaxation moved far from the starting structure.", "The crystal's strongest bonds, judged by their lengths, formed layers before its relaxation, and now form a three-dimensional network."], "on_the_method": {"known_error": "In our tests on ten ionic halides to which it gave 4 to 6 eV, HSE06 was 1.1 to 2.6 eV narrower than the measured band gap."}}, "run_times": {"this_property": ["HSE06 single point with band energies (10 atoms, 50 k-points, bands at 4 k-points): 13 s on 16 vCPUs (Intel Xeon).", "r²SCAN single point, 2 runs (10 atoms): 6 s (72 k-points) and 13 s (288 k-points) on 4 vCPUs (Intel Xeon).", "r²SCAN single point with band energies, 4 runs (10 atoms, 72 k-points): from 5 s (bands at 10 k-points) to 11 s (bands at 161 k-points) on 4 vCPUs (Intel Xeon), summing to 31 s.", "r²SCAN+SOC single point with band energies (10 atoms, 72 k-points, with a search for the band edges over many further k-points): 9 s on 16 vCPUs (Intel Xeon).", "Together these used 9.2 vCPU-minutes.", "Of these, the runs added for a study of the band edges with spin–orbit coupling (methods run: r²SCAN, r²SCAN+SOC) used 5.7 vCPU-minutes.", "A calculation may also rest on runs that weren't added for it."]}}